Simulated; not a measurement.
{"formula": "Cr2RhB2", "space_group": "Immm", "property": "magnetic moments under pressure", "method": {"name": "r²SCAN, from cells of slightly less and more volume with the shape and atoms relaxed, at 0 K", "program": "dft", "known_error": "In our tests of r²SCAN on three strongly magnetic metals, the net moment's fall with pressure was within 12% of the measured one in two of them, but three times too small in YFe₂, and in 29 crystals whose d ln m/d ln V was 1 or more, another meta-GGA found no magnetic order in half, and typically differed by a factor of two in the rest."}, "notes": ["r²SCAN can give V, Cr or Mn moments that are too large, or that the real metal lacks, and may then make it far too soft. In one test, on ten metals in which a third or more of the atoms were of those elements and had at least 1 μB, three bulk moduli were 24 to 43% below the measured ones, and the rest within 18%.", "The remaining notes are on the crystal's structure and ground state.", "r²SCAN puts the magnetic metals Cr, Fe and Co too low in energy beside many of their compounds, so one that has been made can seem unstable, most of all where that element is among its competing phases.", "r²SCAN can give a metal moments that are too large, or that the real one lacks, and can choose the wrong order."], "structure": {"cell": {"a": 2.873, "b": 4.837, "c": 7.488}, "sites": [["Cr", "4i", 0, 0, 0.3046], ["Rh", "2b", 0, 0.5, 0.5], ["B", "4g", 0, 0.3277, 0]], "relaxed_in": "r²SCAN", "starting_structure": "a guess, made by putting other elements into a known structure and scaling its cell"}, "values": {"log_moment_slope_with_log_volume": 1.84, "hydrostatic_bulk_modulus_GPa": 179}, "ground_state": {"method": "r²SCAN", "program": "dft", "energy_above_hull_meV_per_atom": 111, "magnetic_order": "antiferromagnetic"}, "notes_on_the_results": {"notes": ["With 2% less and more volume (steps of 0.02 in ln V), and the shape and atoms relaxed, in the same magnetic order, the pressure changes by +3.75 and −3.42 GPa, which is a bulk modulus of 179 GPa. Each 1% of volume changes a by 0.20%, b by 0.26% and c by 0.54%.", "The integral of the spin density's size, which is 1.15 μB per atom, changes by −3.79% when squeezed and by +3.58% when stretched, so d ln m/d ln V is 1.84."]}, "run_times": {"this_property": ["r²SCAN relaxation in a fixed cell, 8 runs (5 atoms, 1,728 k-points, spin-polarised): from 16 s (2 steps) to 33 s (3 steps) on 16 vCPUs (Intel Xeon), summing to 3.0 min."]}}